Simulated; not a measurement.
{"conductor": "Mo (bcc)", "boundary": "Σ3 (110) twist boundary", "disorientation_deg": 60.0, "guest": "Cu", "series": ["The resistance that guests add to the Σ3 (110) twist boundary of Mo (bcc)", "The resistance that Cu adds to conductors' grain boundaries"], "method": "Landauer transmission at zero bias between two semi-infinite perfect crystals, from plane-wave PAW DFT in our DFT code, in r²SCAN, PBEsol and LAK (the meta-GGA of Lebeda, Aschebrock and Kümmel), all on one structure. The junction's potential comes from a slab of 69 atoms, with about 15 Å or more of each crystal, k-points that span 38 Å or more, a Gaussian smearing of 0.1 eV and no search for lower electronic states. Each crystal's potential comes from a bulk run of its own. The plane waves fade out smoothly around 450 eV in r²SCAN, 360 eV in PBEsol and 570 eV in LAK. The conductance per area, G, is averaged over the electrons' energies at 300 K, with the atoms at rest, and is summed over 1,621 inequivalent k-points in r²SCAN, which the program refined. With G₁ and G₂ the perfect crystals' ballistic conductances, the specific resistance is 1/G − (1/G₁ + 1/G₂)/2, a formula that takes the arriving electrons' directions to be randomised. 1 fΩ m² is 10⁻¹⁵ Ω m². Those sizes and methods are of the cell with 4.75 guests per nm². The clean boundary has the same cutoffs, in its own repeat.", "structure_found_by": "The clean boundary is flat, ordered and at 0 K. 2,604 trials on interatomic potentials, ranked by the learned potential PET-MAD, proposed its forms. r²SCAN relaxed the best in a periodic bicrystal, whose boundaries are about 15 Å apart, and this is the lowest that ended soundly, or the simplest that ties with it. It was then set between two perfect crystals at r²SCAN's lattice, which were held at the offset of that bicrystal's grains, and r²SCAN relaxed the 20 Å between them again, in a slab with about 7 Å or more of each. At 1.19 guests per nm², a learned potential proposed the guest's sites, r²SCAN relaxed 7 of them, and the lowest sound one was taken. Each denser cell starts from that site in a smaller repeat, with no new search, so it needn't be the lowest form at its coverage, and whether it would form wasn't calculated. Every cell was relaxed as a bicrystal with guests at one of its two boundaries, whose grains could part and slide, and then between perfect crystals as the clean one was. The guests are an ordered array, and not a random one. The dilute guest had no moment over 0.1 μB, so no cell has spin.", "tests": "On 15 ordered grain boundaries in 11 conductors, 25 Å of each crystal in the slab changed the resistance by at most 0.5%. Relaxing a region about 10 Å thicker around each of those boundaries changed its resistance by at most 2%. As a second code, SIESTA with TBtrans repeated 200 of our smaller ordered boundaries in PBEsol, on the same structures and by the same formula. Of those, 95 had a guest, and 183 were drawn at random. It gave no result on 2 more. Our DFT code's whole resistance differed from SIESTA's by a median 1.3%, and by at most 20%. In seven null tests, in which the guest was the host's own atom in a shaken supercell, the resistance came within 1.5% of the clean boundary's, and our margin for a real change is twice that. Without the refined run, what the guests add in the main method moved by a median 0.2% of the clean boundary's resistance, and by at most 3%, in 51 cells of 19 cases. A null test at copper's coherent twin was then 3.6% off, so without that run the margin is 7% at a boundary that reflects under a tenth.", "lab_check": "We found no usable measurement of what a known amount of an impurity adds to a boundary's resistance. On elemental metals' clean boundaries this method missed its lab check, as in earlier studies, since real polycrystals resisted up to several times as much.", "the_dilute_site": {"about": "In r²SCAN, PBEsol and RPBE, on r²SCAN's structures, scaled to each method's lattice, at a fixed length and at 0 K. A negative energy favours the boundary over the guest's lowest site in the bulk. In 20 tests, twice the area moved such an energy by about 0.04 eV on average (3 to 6% of the mean size), and by 0.2 eV at most. The lab check above isn't of these energies.", "sort": "in place of Mo", "distance_from_the_boundary's_plane_A": 1.24, "segregation_energy_eV": {"r²SCAN": -0.29, "PBEsol": -0.25, "RPBE": -0.25}}, "by_coverage": [{"guests_per_nm2": 1.19, "guests'_spacing_along_their_rows_and_between_those_A": [9.5, 8.9], "doubts": ["Some of these results are doubtful; see the notes after them."], "results": {"r²SCAN": {"specific_resistance_fOhm_m2": 0.822, "conductance_per_fOhm_m2": 0.593, "perfect_crystal's_ballistic_conductance_per_fOhm_m2": 1.16, "percent_of_channels_reflected": 48.8, "percent_that_must_reflect_for_want_of_a_channel_at_the_same_wavevector_of_this_cell": 7.0, "program's_estimate_of_the_k_sum's_error_in_the_conductance_percent": 0.7}, "PBEsol": {"specific_resistance_fOhm_m2": 0.796, "conductance_per_fOhm_m2": 0.6132, "perfect_crystal's_ballistic_conductance_per_fOhm_m2": 1.2, "percent_of_channels_reflected": 48.8, "percent_that_must_reflect_for_want_of_a_channel_at_the_same_wavevector_of_this_cell": 6.0, "program's_estimate_of_the_k_sum's_error_in_the_conductance_percent": 0.7}, "LAK": {"specific_resistance_fOhm_m2": 0.855, "conductance_per_fOhm_m2": 0.57, "perfect_crystal's_ballistic_conductance_per_fOhm_m2": 1.11, "percent_of_channels_reflected": 48.7, "percent_that_must_reflect_for_want_of_a_channel_at_the_same_wavevector_of_this_cell": 7.0, "program's_estimate_of_the_k_sum's_error_in_the_conductance_percent": 0.7}}, "clean_boundary's_specific_resistance_fOhm_m2": {"r²SCAN": 0.76, "PBEsol": 0.741, "LAK": 0.792}, "added_resistance_fOhm_m2": {"r²SCAN": 0.062, "PBEsol": 0.054, "LAK": 0.064}, "added_as_percent_of_the_clean": {"r²SCAN": 8, "PBEsol": 7, "LAK": 8}, "agreement": "All 3 methods with a value have it raise the resistance, by 7% to 8%.", "in_r²SCAN": {"guest's_neighbours_within_1.25_times_its_shortest_bonds_A": {"Mo": [2.67, 2.68, 2.69, 2.69, 2.72, 2.73, 2.81, 2.82, 3.0, 3.08, 3.09, 3.11, 3.14]}, "widening_over_the_clean_boundary_A": -0.03, "grains'_slide_from_the_start_A": 0.06, "largest_change_in_a_distance_under_3.5_A_from_the_start_A": 0.02, "guest's_Bader_charge_e": -0.41}, "notes_on_the_results": {"doubts": ["In r²SCAN and PBEsol and LAK this cell or the clean one lacks the second, refined self-consistent run, so their difference is less sure."]}}, {"guests_per_nm2": 2.37, "guests'_spacing_along_their_rows_and_between_those_A": [5.5, 7.7], "doubts": ["Some of these results are doubtful; see the notes after them."], "results": {"r²SCAN": {"specific_resistance_fOhm_m2": 0.879, "conductance_per_fOhm_m2": 0.5734, "perfect_crystal's_ballistic_conductance_per_fOhm_m2": 1.16, "percent_of_channels_reflected": 50.4, "percent_that_must_reflect_for_want_of_a_channel_at_the_same_wavevector_of_this_cell": 8.0, "program's_estimate_of_the_k_sum's_error_in_the_conductance_percent": 0.7}, "PBEsol": {"specific_resistance_fOhm_m2": 0.848, "conductance_per_fOhm_m2": 0.5941, "perfect_crystal's_ballistic_conductance_per_fOhm_m2": 1.2, "percent_of_channels_reflected": 50.4, "percent_that_must_reflect_for_want_of_a_channel_at_the_same_wavevector_of_this_cell": 8.0, "program's_estimate_of_the_k_sum's_error_in_the_conductance_percent": 0.8}, "LAK": {"specific_resistance_fOhm_m2": 0.918, "conductance_per_fOhm_m2": 0.5501, "perfect_crystal's_ballistic_conductance_per_fOhm_m2": 1.11, "percent_of_channels_reflected": 50.5, "percent_that_must_reflect_for_want_of_a_channel_at_the_same_wavevector_of_this_cell": 9.0, "program's_estimate_of_the_k_sum's_error_in_the_conductance_percent": 0.8}}, "clean_boundary's_specific_resistance_fOhm_m2": {"r²SCAN": 0.76, "PBEsol": 0.741, "LAK": 0.792}, "added_resistance_fOhm_m2": {"r²SCAN": 0.119, "PBEsol": 0.107, "LAK": 0.127}, "added_as_percent_of_the_clean": {"r²SCAN": 16, "PBEsol": 14, "LAK": 16}, "agreement": "All 3 methods with a value have it raise the resistance, by 14% to 16%.", "in_r²SCAN": {"guest's_neighbours_within_1.25_times_its_shortest_bonds_A": {"Mo": [2.66, 2.67, 2.68, 2.69, 2.73, 2.73, 2.81, 2.82, 2.99, 3.07, 3.07, 3.09, 3.11]}, "widening_over_the_clean_boundary_A": -0.06, "grains'_slide_from_the_start_A": 0.09, "largest_change_in_a_distance_under_3.5_A_from_the_start_A": 0.07, "guest's_Bader_charge_e": -0.43}, "notes_on_the_results": {"doubts": ["In r²SCAN and PBEsol and LAK this cell or the clean one lacks the second, refined self-consistent run, so their difference is less sure."]}}, {"guests_per_nm2": 4.75, "guests'_spacing_along_their_rows_and_between_those_A": [2.7, 7.7], "doubts": ["Some of these results are doubtful; see the notes after them."], "results": {"r²SCAN": {"specific_resistance_fOhm_m2": 0.873, "conductance_per_fOhm_m2": 0.5758, "perfect_crystal's_ballistic_conductance_per_fOhm_m2": 1.16, "percent_of_channels_reflected": 50.3, "percent_that_must_reflect_for_want_of_a_channel_at_the_same_wavevector_of_this_cell": 11.0, "program's_estimate_of_the_k_sum's_error_in_the_conductance_percent": 0.6}, "PBEsol": {"specific_resistance_fOhm_m2": 0.846, "conductance_per_fOhm_m2": 0.595, "perfect_crystal's_ballistic_conductance_per_fOhm_m2": 1.2, "percent_of_channels_reflected": 50.3, "percent_that_must_reflect_for_want_of_a_channel_at_the_same_wavevector_of_this_cell": 11.0, "program's_estimate_of_the_k_sum's_error_in_the_conductance_percent": 0.6}, "LAK": {"specific_resistance_fOhm_m2": 0.903, "conductance_per_fOhm_m2": 0.5547, "perfect_crystal's_ballistic_conductance_per_fOhm_m2": 1.11, "percent_of_channels_reflected": 50.1, "percent_that_must_reflect_for_want_of_a_channel_at_the_same_wavevector_of_this_cell": 11.0, "program's_estimate_of_the_k_sum's_error_in_the_conductance_percent": 0.7}}, "clean_boundary's_specific_resistance_fOhm_m2": {"r²SCAN": 0.76, "PBEsol": 0.741, "LAK": 0.792}, "added_resistance_fOhm_m2": {"r²SCAN": 0.113, "PBEsol": 0.104, "LAK": 0.112}, "added_as_percent_of_the_clean": {"r²SCAN": 15, "PBEsol": 14, "LAK": 14}, "agreement": "All 3 methods with a value have it raise the resistance, by 14% to 15%.", "in_r²SCAN": {"guest's_neighbours_within_1.25_times_its_shortest_bonds_A": {"Mo": [2.61, 2.63, 2.63, 2.8, 2.81, 2.85, 2.88, 2.88, 2.88], "Cu": [2.73, 2.73]}, "widening_over_the_clean_boundary_A": -0.12, "grains'_slide_from_the_start_A": 0.08, "largest_change_in_a_distance_under_3.5_A_from_the_start_A": 0.29, "guest's_Bader_charge_e": -0.33}, "notes_on_the_results": {"doubts": ["In r²SCAN and PBEsol and LAK this cell or the clean one lacks the second, refined self-consistent run, so their difference is less sure."]}}], "the_boundary": {"about": "In r²SCAN, for the clean boundary in the periodic bicrystal. A bond joins atoms within 3.8 Å. An atom is disturbed if its neighbours lie, as a root mean square, over a tenth of the shortest bond from their places in either grain.", "lattice_constants_A": [3.151, 3.151, 3.151], "energy_J_m2": 0.673, "excess_volume_A3_per_A2": 0.07, "repeat's_area_A2": 21.1, "the_boundary's_plane_is": "no mirror or glide plane", "disturbed_atoms_per_nm2": 28.5, "net_bonds_missing_per_nm2": 0.0, "shortest_distances_A": {"bicrystal": {"Mo–Mo": 2.7}, "bulk": {"Mo–Mo": 2.73}}}, "structure_at_4.75_guests_per_nm2": {"guest's_place_among_the_atoms_between_counted_from_0": 16, "repeat_in_the_plane_A": [[7.7178, 0.0, 0.0], [0.0, 2.7287, 0.0]], "lower_crystal": {"fills_the_heights_below_A": 3.385, "vectors_A": [[0.0, -2.7287, 0.0], [2.5726, 0.9096, 0.0], [-1.2863, 0.9096, 2.2279]], "atoms_A": [["Mo", 5.133, 0.457, 6.727]]}, "atoms_between_A": [["Mo", 6.42, 2.272, 4.501], ["Mo", 1.275, 0.454, 4.5], ["Mo", 3.847, 1.362, 4.501], ["Mo", 7.703, 1.362, 6.727], ["Mo", 5.13, 0.45, 6.73], ["Mo", 2.56, 2.271, 6.729], ["Mo", 1.273, 0.445, 8.953], ["Mo", 6.414, 2.269, 8.956], ["Mo", 3.844, 1.358, 8.963], ["Mo", 7.703, 1.364, 11.165], ["Mo", 2.56, 2.265, 11.188], ["Mo", 5.12, 0.433, 11.189], ["Mo", 6.447, 2.249, 13.36], ["Mo", 1.287, 0.424, 13.38], ["Mo", 3.833, 1.333, 13.474], ["Mo", 0.042, 1.296, 15.606], ["Cu", 2.538, 0.008, 15.634], ["Mo", 5.119, 2.218, 15.675], ["Mo", 3.774, 1.285, 17.796], ["Mo", 6.38, 0.356, 17.837], ["Mo", 1.226, 2.183, 17.846], ["Mo", 5.073, 2.182, 20.036], ["Mo", 2.505, 0.354, 20.046], ["Mo", 7.645, 1.258, 20.054], ["Mo", 6.357, 0.351, 22.275], ["Mo", 1.214, 2.17, 22.276], ["Mo", 3.787, 1.257, 22.271]], "upper_crystal": {"fills_the_heights_above_A": 23.389, "vectors_A": [[2.5726, -0.9096, 0.0], [0.0, 2.7287, 0.0], [-1.2863, -0.9096, 2.2279]], "atoms_A": [["Mo", -0.074, 1.258, 20.047]]}}, "run_times": ["r²SCAN relaxation between two leads, in our DFT code, 2 runs (45 atoms): 91 to 159 s each on 16 vCPUs (AMD EPYC, AMD EPYC 9755).", "r²SCAN relaxation of a bicrystal and its third vector, in our DFT code, 2 runs (78 to 156 atoms): 12 to 23 s each on one H100.", "r²SCAN relaxation of a bicrystal and its third vector, in our DFT code, 2 runs (78 to 156 atoms): 87 to 231 s each on 32 vCPUs (AMD EPYC 9755).", "r²SCAN relaxation between two leads, in our DFT code, 2 runs (90 to 180 atoms): 14 to 25 s each on one H100.", "r²SCAN transmission in our DFT code, 2 runs (138 to 276 atoms): 175 to 588 s each on one H100.", "PBEsol transmission in our DFT code, 2 runs (138 to 276 atoms): 182 to 475 s each on one H100.", "LAK transmission in our DFT code, 2 runs (138 to 276 atoms): 244 to 814 s each on one H100.", "r²SCAN transmission in our DFT code, 2 runs (69 atoms): 1,598 to 2,559 s each on 16 vCPUs (AMD EPYC, Intel Xeon 6975P-C).", "PBEsol transmission in our DFT code, 2 runs (69 atoms): 1,785 to 2,631 s each on 16 vCPUs (AMD EPYC, Intel Xeon).", "LAK transmission in our DFT code, 2 runs (69 atoms): 1,535 to 3,972 s each on 16 vCPUs (AMD EPYC, AMD EPYC 9755).", "r²SCAN relaxation of a bicrystal and its third vector, in our DFT code, 2 runs (39 atoms): 41 to 87 s each on 16 vCPUs (AMD EPYC, Intel Xeon)."]}